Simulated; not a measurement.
{"formula": "Mg4CdSe5", "space_group": "P3m1", "property": "refractive index and optical absorption", "method": {"name": "r²SCAN+rVV10 by independent particles, moved to HSE06's gap, without excitons, local fields, phonons or spin–orbit coupling", "program": "dft", "known_error": "In our tests on 54 crystals with direct gaps over 1.2 eV, it missed the refractive index measured below the gap by 3% on average, while Abbe numbers were about a quarter too high, and absorption near the edge was often only half the measured."}, "notes": ["The onsets share the error of HSE06's gap. In our tests on 150 semiconductors to which it gave 1 to 4 eV, HSE06 missed the measured gap by 0.3 eV on average, and was up to about 1 eV too narrow in ionic ones.", "The remaining notes are on the crystal's structure and ground state.", "The gap in r²SCAN+rVV10 is typically 20 to 30% too narrow, by our tests."], "caution": "Some of these results are doubtful; see the notes after them.", "structure": {"cell": {"a": 4.23, "c": 34.218}, "sites": [["Mg", "1a", 0, 0, 0], ["Mg", "1a", 0, 0, 0.1974], ["Mg", "1a", 0, 0, 0.395], ["Mg", "1a", 0, 0, 0.5927], ["Mg", "1a", 0, 0, 0.7965], ["Mg", "1b", "1/3", "2/3", 0.0986], ["Mg", "1b", "1/3", "2/3", 0.2962], ["Mg", "1b", "1/3", "2/3", 0.4938], ["Cd", "1b", "1/3", "2/3", 0.6932], ["Cd", "1b", "1/3", "2/3", 0.8968], ["Se", "1a", 0, 0, 0.1222], ["Se", "1a", 0, 0, 0.3199], ["Se", "1a", 0, 0, 0.5175], ["Se", "1a", 0, 0, 0.7213], ["Se", "1a", 0, 0, 0.9248], ["Se", "1b", "1/3", "2/3", 0.0234], ["Se", "1b", "1/3", "2/3", 0.221], ["Se", "1b", "1/3", "2/3", 0.4187], ["Se", "1b", "1/3", "2/3", 0.6159], ["Se", "1b", "1/3", "2/3", 0.8194]], "relaxed_in": "r²SCAN+rVV10", "starting_structure": "a calculated one from the Alexandria database"}, "values": {"refractive_index_at_long_wavelengths": 2.15, "electronic_permittivity": 4.64, "refractive_index_at_589_nm": 2.26, "refractive_index_at_589_nm_by_polarisation": {"across c": 2.26, "along c": 2.27}, "birefringence_at_long_wavelengths": 0.016, "birefringence_at_589_nm": 0.01, "abbe_number": null, "onset_of_direct_absorption_at_1_per_μm_eV": 2.64, "onset_above_band_gap_eV": 0.02, "onset_of_direct_absorption_at_10_per_μm_eV": 4.32, "direct_absorption_at_589_nm_per_μm": 0, "efficiency_of_an_ideal_solar_cell_0.5_μm_thick_by_direct_absorption_percent": 9.0}, "ground_state": {"method": "r²SCAN+rVV10", "program": "dft", "energy_above_hull_meV_per_atom": 17, "magnetic_order": "none"}, "notes_on_the_results": {"notes": ["Every transition is moved up by 0.45 eV, which makes the least direct gap 2.62 eV, as in HSE06. That is also its band gap.", "The transition across r²SCAN+rVV10's least direct gap, at Γ, is allowed: its Kane energy 2|p|²/m is 3.78 eV, as a mean over polarisations (5.7 across c and 0.00 along c). That is summed over the 2 transitions within about 0.03 eV of the lowest. Another strong transition lies only 0.11 eV higher, and isn't counted.", "Some polarisation reaches 1 per μm at 2.63 eV, and at 3.03 eV all of them do, a spread of 0.41 eV. By axis, it is first reached at 2.63 eV across c and 3.03 eV along c.", "Up to 10 eV, the mean ε₂, smoothed, has peaks of 10 at 6.5 eV and 7.3 at 8.5 eV.", "The mean index rises by 0.1146 from 656 to 486 nm, for an Abbe number of 11.0, which doesn't count, since the crystal absorbs at or near those wavelengths.", "Sunlight (AM1.5G) offers 4.8 mA/cm² above the band gap of 2.62 eV, of which a film 500 nm thick on a mirror, with no reflection at its front, absorbs 4.2. With only the radiative loss of a perfect absorber with that gap, a film's efficiency would be 9.0%.", "Spin–orbit coupling, which is left out, narrows the least direct gap by 0.14 eV, and may move the onsets by as much."]}, "run_times": {"this_property": ["HSE06 single point (20 atoms, 36 k-points): 2.2 min on 16 vCPUs (AMD EPYC).", "r²SCAN+rVV10 single point with independent-particle optics, 2 runs (20 atoms, 49 k-points): 65 s (1 k-point for the optics, 36 empty bands) and 22 min (96 empty bands) on 4 vCPUs (AMD EPYC).", "Together these used 2.2 vCPU-hours."]}}